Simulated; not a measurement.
{"formula": "Pd2TiAl", "space_group": "Fm-3m", "property": "electron–phonon coupling and superconductivity", "method": {"name": "An attempt at harmonic phonons and their coupling to the electrons by linear response in r²SCAN, without spin–orbit coupling", "program": "dft", "known_error": "In our tests, several metals that have been made had an imaginary phonon in PBEsol, and of the 48 that didn't, three had one in r²SCAN."}, "structure": {"cell": {"a": 6.211}, "sites": [["Pd", "8c", 0.25, 0.25, 0.25], ["Ti", "4a", 0, 0, 0], ["Al", "4b", 0.5, 0.5, 0.5]], "relaxed_in": "r²SCAN", "starting_structure": "a calculated one from the Materials Cloud three-dimensional crystals database, as copied in the data set Massive Atomic Diversity"}, "values": {"electron_phonon_coupling_lambda": null, "superconducting_temperature_K": null}, "ground_state": {"method": "r²SCAN", "program": "dft", "energy_above_hull_meV_per_atom": 0, "magnetic_order": "none"}, "notes_on_the_results": {"notes": ["No value is given. In r²SCAN it has an imaginary harmonic phonon, of 4.2i meV at q = (0.5, 0.5, 0) in the reciprocal axes of the cell that is given. The crystal may distort, or be held by its atoms' own motion, or the functional may be wrong. A mode this small can also come from too few k-points. In that phonon, Pd has 63% of the atoms' mean square displacement, Al 19% and Ti 18%. Of the mean square motion between Pd and its nearest neighbours (Ti and Al), 2% is along the bonds and the rest across them. There were 2 runs, in which the phonons' mesh, the k-points and the Fermi surface's mesh stood for supercells of the following widths. At 13, 40 and 97 Å, some phonons came out imaginary between the calculated wavevectors. At 18, 35 and 114 Å, a calculated phonon was imaginary, at 4.2i meV."]}, "run_times": {"this_property": ["r²SCAN single point (4 atoms, 6×6×6 k-mesh): 5 s on 4 vCPUs (AMD EPYC).", "r²SCAN relaxation, 2 runs (4 atoms): 5 s (9×9×9 k-mesh, 3 steps) and 9 s (15×15×15 k-mesh, 2 steps) on 4 vCPUs (AMD EPYC).", "r²SCAN DFPT electron–phonon coupling with its ground state, Boltzmann resistivity and Eliashberg equations, completed despite an imaginary phonon (4 atoms, 9×9×9 k-mesh, 3×3×3 q-mesh, 22×22×22 fine k- and q-mesh): 7.0 min on 16 vCPUs (AMD EPYC).", "r²SCAN DFPT electron–phonon coupling with its ground state, Boltzmann resistivity and Eliashberg equations, stopped early after an imaginary phonon (4 atoms, 8×8×8 k-mesh, 4×4×4 q-mesh): 52 s on 16 vCPUs (AMD EPYC).", "Together these used 2.1 vCPU-hours."]}}